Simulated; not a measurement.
{"formula": "CoV3O8", "space_group": "P1", "property": "altermagnetism and spin splitting", "method": {"name": "r²SCAN+U (U = 2.3 eV on Co and 1 eV on V)", "program": "dft", "known_error": "Its classing of a given order agreed with a second analysis for all 137 antiferromagnets in our tests, so it is as sure as the calculated order and structure."}, "notes": ["These values belong to the calculated collinear order, which may well not be the real one, and another order would have others.", "The remaining notes are on the crystal's structure and ground state.", "In our tests on oxides, the gap in r²SCAN with a U missed measured ones by 0.5 eV on average, and was about as often too wide as too narrow.", "r²SCAN+U can choose the wrong magnetic order, or give one to a crystal that really has none."], "structure": {"cell": {"a": 5.721, "b": 5.799, "c": 7.907, "alpha": 89.77, "beta": 89.67, "gamma": 89.74}, "sites": [["Co", "1a", 0, 0, 0], ["V", "1a", 0.0654, 0.5022, 0.7488], ["V", "1a", 0.4976, -0.0134, 0.2528], ["V", "1a", 0.5682, 0.4857, 0.5003], ["O", "1a", 0.0223, 0.2957, 0.8906], ["O", "1a", 0.0504, 0.7608, 0.8366], ["O", "1a", 0.2278, 0.9835, 0.1771], ["O", "1a", 0.3449, 0.4632, 0.6534], ["O", "1a", 0.5346, 0.7514, 0.3948], ["O", "1a", 0.5432, 0.2445, 0.3671], ["O", "1a", 0.693, 0.9699, 0.0982], ["O", "1a", 0.8511, 0.4822, 0.5884]], "relaxed_in": "r²SCAN+U (U = 2.3 eV on Co and 1 eV on V)", "starting_structure": "a calculated one from the Alexandria database"}, "values": {"is_altermagnet": false, "largest_spin_moment_within_a_sphere_μB": 2.48}, "measured": ["Measured on CoV3O8 (alpha, orthorhombic Ibam): ordered moment 3.53 μB (for Co, 5 K, single crystal neutron diffraction)."], "ground_state": {"method": "r²SCAN+U", "program": "dft", "energy_above_hull_meV_per_atom": 78, "magnetic_order": "antiferromagnetic"}, "notes_on_the_results": {"notes": ["In the calculated order, spins are parallel out to 5.44 Å, and opposed in all of the Co–V3 pairs at 5.52 Å and in all at 5.56 Å. An element's sites are numbered as they come in the structure. The real crystal's pattern can be another.", "It isn't an altermagnet, since a translation takes one spin's atoms to the other's, which makes the two spins' bands the same at every k-point. None of the orders that were searched is one.", "The remaining notes are on the crystal's structure and ground state.", "The crystal lies 78 meV per atom above another structure of this formula, one from the Materials Project in space group Iba2."]}}